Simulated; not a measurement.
{"property": "cleavage", "host": "VN", "host_structure": "rock-salt", "plane": "(1 1 0)", "series": ["The cleavage of rock-salt VN", "The cleavage of rock-salt crystals on (1 1 0)"], "definition": "The work of separation is the energy to part the crystal at a cut, per unit area, and so is the sum of the two new faces' energies. The rigid one moves the two sides apart with no atom relaxed, and the traction is its slope with the opening. The cut is the one with the lowest relaxed work that was found in the plane's own cell, and the lowest work also counts any wider cell that was searched. Griffith's toughness is the stress intensity at which a sharp mode-I crack on this plane releases the lowest work, by anisotropic elasticity in plane strain. It is given as a range over the directions of the crack's front. It leaves out lattice trapping and plastic flow, so a ductile metal's real toughness is far higher. The z axis is the plane's normal, so a slab's upper face is (1 1 0).", "method": "r²SCAN in VASP 6.6.1 (a patched build), on 22 atoms that are 15.9 Å thick, in a cell of 2.90 × 4.10 Å, with about 12.5 Å of vacuum once they're apart. The learned potential PET-MAD ranked 2 cuts of the plane's own cell, and searched the lowest for other forms, in 36 relaxations from shakes and bursts of heat. It searched 3 doubled cells likewise, for reconstructions and stepped cuts, in 940 more. r²SCAN then relaxed the starts that are listed, and every value and structure here is DFT's. No atom was added or removed, and a reconstruction of a longer period would be missed. Forms in which N or O pairs as in a molecule were left out, where there was any other. Proposed forms in which a layer peels off were left out, since in a metastable crystal they begin another phase. So were clean faces on which the search's heat or hard shakes had put an atom on another element's site, or sunk one metal below another, which takes diffusion. The slab's middle, with 6 of its atoms, was held as in the crystal. The rest was relaxed on 64 k-points, and the energy is on 180 k-points, with Methfessel–Paxton smearing of 0.2 eV and, where its faces differ, a dipole correction. A relaxation had that only if the slab has a gap and its two vacuum levels differ by over 1 eV. The closed cell has the same points in the plane, and its cut was opened by lengthening its third vector, with fewer points along that as it opens, which can move the curve's tail by up to 3% of the work. All values are from plane waves to 600 eV and the PAW datasets V_sv_GW and N_GW_new. Stresses were corrected for the basis's Pulay stress. The clean cells were run without spin. PBEsol, RPBE and r²SCAN+rVV10 repeated the key energies, and the traction at r²SCAN's peak, as single points on its structures, strained to their own lattices, but for r²SCAN+rVV10, which is on r²SCAN's. The other functionals had the starting moments of r²SCAN's magnetic states, and tried no others. Bader's charges are from critic2. Neighbours are listed out to 2.50 Å, or to 1.22 times the nearest one's distance if that is more, and gaps are those on the k-mesh. There is no spin–orbit coupling, zero-point motion or temperature.", "known_errors": "The main method missed its check against published measurements, most of them taken from abstracts or at second hand: Griffith's toughness was off by 64% (1.3 MPa√m) at the median of 12 measured planes of metallic crystals, and too low in 9, as plastic flow adds to the real one, and the order was right in 60% of the pairs whose measurements differ by over 30%. The plane of lowest toughness was one that is seen to cleave most readily in 36 of 47 crystals. In a sample of planes, a finer k-mesh or a thicker slab moved the work by under 1%, but by 3% where a face reconstructs deeply. Single points in a second code, our DFT code, on the same structures gave most works within 2%, and all within about 4%. With dispersion a slab still attracts its images: twice the vacuum raised such functionals' works by up to 0.013 J/m², which is 3% of a layered crystal's. A harder search of the wider cells was then added wherever a wider form competes, except in metallic elements, but such a plane may have a still lower one. The traction is that of the cut of the lowest rigid work, and on the learned potential another cut's peak is over 10% lower in 4% of planes.", "doubts": ["Some of these results are doubtful; see the notes after them."], "rigid_work_of_separation_J_per_m2": {"r2SCAN": 5.81, "PBEsol": 5.84, "RPBE": 4.57, "r2SCAN+rVV10": 6.52}, "relaxed_work_of_separation_J_per_m2": {"r2SCAN": 4.18, "PBEsol": 4.32, "RPBE": 3.04, "r2SCAN+rVV10": 4.9}, "relaxed_work_of_separation_in_a_wider_cell_J_per_m2": {"r2SCAN": 2.97, "PBEsol": 3.16, "RPBE": 1.828, "r2SCAN+rVV10": 3.75}, "agreement_on_the_lowest_work": "The methods span 1.92 J/m², or 66% of their mean size.", "peak_traction_GPa": {"r2SCAN": 41.9, "PBEsol": 42.5, "RPBE": 34.9, "r2SCAN+rVV10": 43.9}, "agreement_on_the_traction": "The methods span 9 GPa, or 22% of their mean size.", "opening_at_the_peak_r2SCAN_ang": 0.49, "Griffith_toughness_r2SCAN_MPa_sqrt_m": [1.18, 1.24], "stiffness_along_the_normal_r2SCAN_GPa": 565, "cut": {"bonds_broken_in_the_cell": "4 V–N of 2.05 Å", "outermost_atoms": "1 V + 1 N on both faces", "gap_between_its_atomic_planes_ang": 1.45, "bonds_broken_per_nm2": 33.7, "rigid_work_per_broken_bond_r2SCAN_eV": 1.08}, "perfect_crystal_r2SCAN": {"space_group": "Fm-3m (225)", "conventional_cell_to_which_the_indices_refer": {"a_ang": 4.099}, "atoms": [{"element": "V", "neighbours_ang": "6 N at 2.050", "bader_charge_e": 1.69}, {"element": "N", "neighbours_ang": "6 V at 2.050", "bader_charge_e": -1.69}]}, "rigid_opening_r2SCAN": {"columns": ["opening_ang", "energy_J_per_m2", "traction_GPa"], "rows": ["0 | 0.0 | -0.24", "0.15 | 0.197 | 24.6", "0.3 | 0.673 | 37.3", "0.45 | 1.275 | 41.7", "0.49 | 1.442 | 41.9", "0.6 | 1.9 | 41.0", "0.8 | 2.679 | 36.2", "1.05 | 3.479 | 27.9", "1.4 | 4.275 | 18.1", "1.9 | 4.955 | 9.9", "2.6 | 5.433 | 4.5", "3.6 | 5.705 | 1.44", "apart | 5.81 | –"]}, "starts_on_the_coarser_mesh_r2SCAN": [{"start": "the rigid cut", "work_J_per_m2": 4.28}, {"start": "the potential's lowest", "work_J_per_m2": 4.18, "ended": "as the one given"}, {"start": "a shake of the best", "work_J_per_m2": 4.18}, {"start": "the potential's lowest", "cells": 2, "cut": "another, which is stepped", "work_J_per_m2": 2.97, "ended": "as the one given"}, {"start": "the potential's lowest", "cells": 2, "cut": "another, which is stepped", "work_J_per_m2": 3.92}], "relaxed_slab_r2SCAN": {"work_function_eV": 3.96, "outermost_atoms_of_either_face": [{"element": "N", "depth_ang": 0.0, "moved_outwards_ang": 0.04, "moved_sideways_ang": 0.03, "neighbours_ang": "2 V at 1.955, 1 V at 2.063, 1 V at 2.074", "bader_charge_e": -1.48}, {"element": "V", "depth_ang": 0.28, "moved_outwards_ang": -0.24, "moved_sideways_ang": 0.02, "neighbours_ang": "2 N at 1.910, 1 N at 2.063, 1 N at 2.074", "bader_charge_e": 1.46}, {"element": "V", "depth_ang": 1.31, "moved_outwards_ang": 0.18, "moved_sideways_ang": 0.0, "neighbours_ang": "2 N at 1.955, 2 N at 2.060, 2 N at 2.142", "bader_charge_e": 1.7}, {"element": "N", "depth_ang": 1.52, "moved_outwards_ang": -0.03, "moved_sideways_ang": 0.0, "neighbours_ang": "2 V at 1.910, 2 V at 2.060, 2 V at 2.107", "bader_charge_e": -1.66}], "structure": {"cell_ang": [[2.899, 0.0, 0.0], [0.0, 4.099, 0.0], [0.0, 0.0, 27.0]], "atoms_ang": ["V 2.898 4.124 6.488", "N -0.001 -2.019 6.209", "V 4.347 6.148 7.522", "N 1.449 -0.001 7.732", "V 5.797 8.291 9.258", "N 2.898 2.083 9.099", "V 7.246 10.110 10.544", "N 4.347 3.995 10.623", "V 8.695 12.300 12.046", "N 5.797 6.151 12.046", "V 10.145 14.349 13.496", "N 7.246 8.200 13.496", "V 11.594 16.399 14.945", "N 8.695 10.250 14.945", "V 13.043 18.589 16.447", "N 10.145 12.406 16.368", "V 14.493 20.408 17.733", "N 11.594 14.318 17.892", "V 15.942 22.551 19.470", "N 13.043 16.402 19.260", "V 17.391 24.575 20.504", "N 14.493 18.420 20.782"]}}, "slab_in_the_wider_cell_r2SCAN": {"cell": "4.10 × 5.80 Å", "sort": "a stepped cut, which shares the atoms otherwise between the sides", "work_function_eV": 3.62, "outermost_atoms_of_either_face": [{"element": "N", "depth_ang": 0.0, "neighbours_ang": "1 V at 1.998, 1 V at 2.039, 2 V at 2.070", "bader_charge_e": -1.54}, {"element": "V", "depth_ang": 0.29, "neighbours_ang": "1 N at 1.842, 1 N at 1.855, 2 N at 2.070", "bader_charge_e": 1.63}, {"element": "N", "depth_ang": 1.34, "neighbours_ang": "1 V at 1.842, 1 V at 1.897, 1 V at 2.061, 1 V at 2.084, 1 V at 2.114", "bader_charge_e": -1.57}, {"element": "N", "depth_ang": 1.46, "neighbours_ang": "1 V at 1.855, 1 V at 2.026, 1 V at 2.050, 2 V at 2.075", "bader_charge_e": -1.57}, {"element": "V", "depth_ang": 1.53, "neighbours_ang": "1 N at 1.946, 1 N at 1.998, 1 N at 2.061, 1 N at 2.084, 1 N at 2.116", "bader_charge_e": 1.51}], "structure": {"cell_ang": [[0.0, 4.099, 0.0], [-5.797, 0.0, 0.0], [0.0, 0.0, 28.4]], "atoms_ang": ["V 2.946 -4.037 6.514", "N 1.431 -4.020 7.562", "V 7.460 -6.058 7.759", "N 2.944 -1.989 6.226", "V 4.215 -6.086 7.820", "N 2.902 -6.165 9.256", "V 8.670 -8.219 9.106", "N 4.385 -4.047 7.683", "V 5.953 -8.182 8.966", "N 4.381 -8.138 10.497", "V 10.224 -10.134 10.683", "N 5.814 -6.120 9.086", "V 7.129 -10.183 10.654", "N 5.805 -10.386 12.106", "V 11.500 -12.477 11.993", "N 7.231 -8.176 10.594", "V 8.802 -12.343 12.003", "N 7.245 -12.296 13.496", "V 13.043 -14.346 13.496", "N 8.689 -10.272 12.027", "V 10.144 -14.346 13.496", "N 8.695 -14.346 14.945", "V 14.492 -16.395 14.945", "N 10.144 -12.296 13.496", "V 11.593 -16.395 14.945", "N 10.150 -16.369 16.414", "V 15.834 -18.398 16.437", "N 11.593 -14.346 14.945", "V 13.136 -18.264 16.448", "N 11.608 -18.465 17.846", "V 17.507 -20.558 17.787", "N 13.034 -16.256 16.334", "V 14.412 -20.607 17.757", "N 13.025 -20.522 19.354", "V 18.683 -22.559 19.474", "N 14.458 -18.504 17.943", "V 15.966 -22.522 19.335", "N 14.453 -22.594 20.758", "V 20.421 -24.655 20.621", "N 15.937 -20.477 19.185", "V 17.176 -24.683 20.682", "N 15.895 -24.652 22.215", "V 21.691 -26.704 21.927", "N 17.408 -22.622 20.878"]}}, "notes_on_the_results": {"doubts": ["In r²SCAN this structure is unstable, or nearly so, even with no load: its lowest phonon is 8.68i THz at q = (1, 0, 0), and its stiffness's least eigenvalue 149 GPa. So the values are those of a crystal that may distort only as far as its cell and symmetry allow.", "The narrow slab's relaxation reaches its held middle, whose bonds changed by up to 2.1% and whose forces reach 0.5 eV/Å. So a thicker slab may give a lower work.", "The wider slab's relaxation reaches its held middle, whose bonds changed by up to 5.4% and whose forces reach 0.6 eV/Å. So a thicker slab may give a lower work.", "This crystal is nearly an antiferromagnet in r²SCAN. "]}, "run_times": ["r²SCAN relaxation of the crystal, in VASP (2 atoms): 240 s on 16 vCPUs (AMD EPYC).", "a search of cuts and their faces on the learned potential PET-MAD (22 atoms): 117 s on 16 vCPUs (Intel Xeon).", "r²SCAN relaxation of a slab, in VASP, 10 runs (22 to 44 atoms): 1,082 to 6,650 s each on 32 vCPUs (AMD EPYC).", "r²SCAN relaxation of a slab, from a shake, in VASP (22 atoms): 1,587 s on 32 vCPUs (AMD EPYC).", "r²SCAN single point of the closed cell, in VASP (22 atoms): 804 s on 32 vCPUs (Intel Xeon).", "r²SCAN single point of a slab, in VASP, 4 runs (22 to 44 atoms): 545 to 3,702 s each on 32 vCPUs (AMD EPYC, Intel Xeon).", "r²SCAN single point of a partly opened cut, in VASP, 11 runs (22 atoms): 603 to 1,355 s each on 32 vCPUs (AMD EPYC, Intel Xeon).", "PBEsol relaxation of the crystal, in VASP (2 atoms): 30 s on 16 vCPUs (AMD EPYC).", "PBEsol single point of the closed cell, in VASP (22 atoms): 796 s on 32 vCPUs (AMD EPYC).", "PBEsol single point of a slab, in VASP, 4 runs (22 to 44 atoms): 404 to 4,392 s each on 32 vCPUs (AMD EPYC, Intel Xeon).", "PBEsol single point of a partly opened cut, in VASP (22 atoms): 820 s on 32 vCPUs (Intel Xeon).", "RPBE relaxation of the crystal, in VASP (2 atoms): 35 s on 16 vCPUs (Intel Xeon).", "RPBE single point of the closed cell, in VASP (22 atoms): 851 s on 32 vCPUs (AMD EPYC).", "RPBE single point of a slab, in VASP, 4 runs (22 to 44 atoms): 500 to 2,645 s each on 32 vCPUs (AMD EPYC, Intel Xeon).", "RPBE single point of a partly opened cut, in VASP (22 atoms): 750 s on 32 vCPUs (AMD EPYC).", "r²SCAN+rVV10 single point of the closed cell, in VASP (22 atoms): 756 s on 32 vCPUs (Intel Xeon).", "r²SCAN+rVV10 single point of a slab, in VASP, 4 runs (22 to 44 atoms): 498 to 3,133 s each on 32 vCPUs (AMD EPYC, Intel Xeon).", "r²SCAN+rVV10 single point of a partly opened cut, in VASP (22 atoms): 1,165 s on 32 vCPUs (AMD EPYC).", "a search of faces in a wider cell on the learned potential PET-MAD, 6 runs (44 atoms): 341 to 1,067 s each on 16 vCPUs (AMD EPYC).", "r²SCAN phonons and stiffness of the unstrained crystal, in VASP (32 atoms): 2,431 s on 32 vCPUs (AMD EPYC)."]}